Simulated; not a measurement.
{"material": "amorphous LaAlO₃", "defect": "interstitial N", "method": "These results are calculated by density functional theory, in the hybrid HSE06 unless a key names another functional. The film is modelled by 6 periodic cells, with no surface, which were chosen from 8 for a low energy and a wide gap. First the learned potential PET-MAD-S 1.6 quenched them from the melt at about 60 K/ps, with springs to keep hot anions from pairing. r²SCAN then aged each by keeping whichever of over 100 local disturbances lowered it, and r²SCAN+rVV10 relaxed it to zero stress. Plain r²SCAN then relaxed its atoms once more. Each site is a random hollow of a cell. The film only relaxes about the defect, and isn't melted or annealed with it, so an impurity that was there during growth may be bonded otherwise. The search can move the defect by a bond or more, and to another place at each charge. Our plane-wave PAW DFT code relaxed each charge at fixed volume and spin, first in r²SCAN (500 eV) from distorted starts and from the neighbouring charges' structures, and then in HSE06 (450 eV) from the best of those, at the k-point (¼, ¼, ¼), with Γ too for the band edges. Spin–orbit coupling and zero-point motion are left out. Charged cells have Kumagai and Oba's correction, and vertical levels that of Gake et al., both in our own code, with the film's dielectric constants from perturbation theory in r²SCAN, at Γ in one to three of its cells.", "known_error": "In our tests, mostly on vacancies, H and main-group guests in oxides and nitrides, a site's thermodynamic level in HSE06 moved by 0.05 eV in VASP at the same structures (root mean square), by 0.2 in a cell four times as large, and by 0.2 with 60% more starts, which moved a mean of six sites by 0.1. Most hardly moved, and a few by 1 eV or more. Those starts moved HSE06's vertical levels by 0.4 eV, and formation energies in both HSE06 and r²SCAN by 0.2, apart from two sites in Si₃N₄. Where we compared them, HSE06's gaps of such cells lay from about 1.5 eV under measured ones (SiO₂ and AlN) to about 1 over (Nb₂O₅), so whether a level near an edge is in a real film's gap isn't settled.", "check_against_measurements": "In HSE06, eleven vertical levels in amorphous oxides were 0.9 eV from measured absorption, photoemission and detrapping energies (root mean square), which misses our bar of 0.6, though an absorption also has the attraction that these leave out. The error in a change was 1.2 eV, against 2.1 for predicting none. HSE06's thermodynamic levels in two silicate glasses failed against redox potentials in melts: under 80% of pairs were in order, and changes were worse than predicting none. A melt compensates each charge and these cells don't, and the errors follow the defect's charge, by about 1 eV for each unit.", "definitions": "A level is the Fermi level at which two relaxed charges are equal in energy, whatever barrier lies between them. A vertical level keeps the atoms of its first charge, and has no attraction between electron and hole. Each method's edges are its own highest filled and lowest empty levels of the same cell with nothing added. They can be tail states, and they and the film's own traps can lie on the miscoordinated atoms that a fast quench leaves. U is the level at which a charge gains an electron less that at which it loses one. It is given only at sites where every carrier is on or beside the defect, so its mean needn't be the difference of the mean levels. A carrier counts as spread if under about half of it lies in a sphere of 15 atoms' volume. So small a cell can't hold a shallow, hydrogen-like state. A state with no unpaired electron is spin-restricted. Each method has its own state of each charge, which is the lowest that it found, except that one with a spread carrier has to be 0.7 eV lower to count, and one with a carrier trapped elsewhere 0.5 eV. Charges that weren't tried can be lower, as the film itself can trap further carriers. A bond is any contact within 0.45 Å of the covalent radii's sum that no third atom bridges at over 80°. Formation energies have the Fermi level at the method's own valence edge, and exchange atoms with N₂ molecules. They leave out what the glass itself gained, where undoing the defect shows a gain. An atom's spin or share is that in its Voronoi cell.", "charges_tried": ["+1", "0", "−1", "−2", "−3"], "site": "3 of 6", "place_angstrom": [8.31, 10.83, 8.05], "the_host_cells_atoms_by_number_of_bonds_in_r2scan": {"Al": {"4": 19, "5": 2}, "La": {"6": 5, "7": 14, "8": 1, "9": 1}, "O": {"3": 23, "4": 38, "5": 2}}, "structure_before_relaxing_made_from_the_r2scan_host": {"lattice_angstrom": [[11.332, 0.289, -0.009], [0.288, 11.696, -0.043], [-0.014, -0.048, 11.391]], "positions_angstrom": {"Al1": [4.22, 6.89, 7.41], "Al2": [6.36, 9.76, 7.39], "Al3": [9.14, 10.61, 2.64], "Al4": [6.61, 5.69, 11.42], "Al5": [6.02, 2.15, 4.17], "Al6": [5.39, 3.03, 1.18], "Al7": [9.27, 9.07, 5.25], "Al8": [6.73, 0.78, 8.24], "Al9": [10.69, 9.24, 0.41], "Al10": [2.46, 10.74, 2.76], "Al11": [7.41, 11.11, 5.25], "Al12": [1.83, 2.21, 9.28], "Al13": [9.64, 5.77, 4.71], "Al14": [2.27, 3.76, 0.57], "Al15": [2.52, 9.67, 0.08], "Al16": [8.37, 2.14, 6.21], "Al17": [7.69, 10.4, 10.29], "Al18": [0.33, 8.42, 3.4], "Al19": [1.83, 5.72, 2.81], "Al20": [10.42, 1.6, 8.35], "Al21": [4.08, 7.48, 1.73], "La22": [7.16, 7.53, 2.71], "La23": [0.74, 7.24, 6.71], "La24": [10.28, 5.28, 1.05], "La25": [4.07, 8.84, 4.82], "La26": [1.41, 10.44, 8.62], "La27": [11.18, 1.09, 0.65], "La28": [5.16, 8.24, 10.09], "La29": [1.58, 6.44, 10.12], "La30": [5.7, 11.02, 2.06], "La31": [7.32, 6.85, 6.57], "La32": [8.86, 7.44, 9.9], "La33": [4.57, 4.0, 8.62], "La34": [3.71, 0.55, 6.22], "La35": [1.33, 3.65, 6.16], "La36": [4.19, 0.34, 10.24], "La37": [10.05, 4.83, 7.87], "La38": [11.36, 0.13, 5.2], "La39": [4.44, 5.01, 4.81], "La40": [2.5, 2.06, 3.14], "La41": [8.19, 2.7, 10.36], "La42": [8.75, 2.63, 3.09], "O43": [0.9, 5.41, 8.15], "O44": [11.14, 5.66, 5.6], "O45": [5.4, 5.62, 7.05], "O46": [6.68, 6.4, 9.81], "O47": [0.99, 8.23, 8.74], "O48": [1.59, 5.32, 1.06], "O49": [2.4, 3.65, 10.2], "O50": [7.17, 2.9, 5.22], "O51": [5.68, 11.31, 8.11], "O52": [2.44, 10.52, 6.48], "O53": [1.12, 2.66, 1.25], "O54": [5.78, 10.42, 5.69], "O55": [2.11, 4.34, 3.9], "O56": [7.66, 9.73, 2.36], "O57": [4.38, 2.38, 4.61], "O58": [1.89, 9.23, 3.41], "O59": [7.91, 9.44, 6.34], "O60": [3.21, 10.84, 1.17], "O61": [9.77, 1.91, 5.15], "O62": [5.22, 8.37, 7.45], "O63": [3.37, 9.92, 9.95], "O64": [4.96, 8.77, 2.56], "O65": [3.75, 3.53, 1.46], "O66": [8.91, 7.47, 4.58], "O67": [0.89, 0.22, 2.89], "O68": [9.0, 2.55, 7.82], "O69": [10.5, 9.46, 2.22], "O70": [1.67, 1.52, 5.32], "O71": [3.71, 6.55, 9.04], "O72": [6.22, 3.98, 11.37], "O73": [3.38, 6.54, 3.02], "O74": [3.4, 4.09, 6.66], "O75": [10.83, 7.5, 11.33], "O76": [9.23, 0.47, 2.06], "O77": [9.17, 9.74, -0.37], "O78": [10.13, 1.41, 10.04], "O79": [1.7, 0.75, 10.23], "O80": [11.07, 11.86, 7.42], "O81": [11.04, 9.12, 5.07], "O82": [8.59, 5.1, 5.97], "O83": [5.89, 6.99, 4.61], "O84": [8.08, 6.33, 0.85], "O85": [9.42, 4.93, 10.08], "O86": [7.49, 0.6, 6.64], "O87": [9.46, 3.07, 0.93], "O88": [0.76, 9.86, 11.37], "O89": [0.43, 2.48, 8.23], "O90": [7.25, 9.23, 8.97], "O91": [6.58, 0.5, 3.95], "O92": [6.18, 2.37, 8.69], "O93": [3.1, 7.04, 6.08], "O94": [3.8, 11.29, 3.76], "O95": [7.56, 0.32, 9.71], "O96": [3.06, 8.03, 0.41], "O97": [5.42, 6.73, 0.87], "O98": [9.02, 10.65, 4.44], "O99": [5.25, 1.35, 0.69], "O100": [0.45, 6.73, 3.13], "O101": [9.46, 4.92, 3.2], "O102": [3.29, 1.79, 8.36], "O103": [9.52, 7.13, 7.76], "O104": [6.15, 10.3, -0.23], "O105": [6.32, 3.06, 2.68], "N106": [8.31, 10.83, 8.05]}}, "gap_in_hse06_ev": 5.32, "gap_in_r2scan_ev": 4.25, "levels": [{"charges": "+1/0", "above_valence_edge_in_hse06_ev": 2.03, "below_conduction_edge_in_hse06_ev": 3.29, "above_valence_edge_in_r2scan_ev": 1.16}, {"charges": "0/−1", "above_valence_edge_in_hse06_ev": 2.96, "below_conduction_edge_in_hse06_ev": 2.36, "above_valence_edge_in_r2scan_ev": 2.25}, {"charges": "−1/−2", "above_valence_edge_in_hse06_ev": 3.13, "below_conduction_edge_in_hse06_ev": 2.2, "above_valence_edge_in_r2scan_ev": 2.04, "notes_on_hse06": ["Here neither charge is the lowest anywhere in the gap."]}, {"charges": "−2/−3", "above_valence_edge_in_hse06_ev": 2.78, "below_conduction_edge_in_hse06_ev": 2.55, "above_valence_edge_in_r2scan_ev": 2.03}, {"charges": "−1/−3", "above_valence_edge_in_hse06_ev": 2.95, "below_conduction_edge_in_hse06_ev": 2.37, "above_valence_edge_in_r2scan_ev": 2.03}, {"charges": "0/−3", "above_valence_edge_in_hse06_ev": 2.96, "below_conduction_edge_in_hse06_ev": 2.37, "above_valence_edge_in_r2scan_ev": 2.11}], "vertical_levels": [{"from_charge": "0", "to_charge": "+1", "above_valence_edge_in_hse06_ev": 0.54, "below_conduction_edge_in_hse06_ev": 4.78}, {"from_charge": "0", "to_charge": "−1", "above_valence_edge_in_hse06_ev": 4.56, "below_conduction_edge_in_hse06_ev": 0.76}, {"from_charge": "−1", "to_charge": "0", "above_valence_edge_in_hse06_ev": 0.47, "below_conduction_edge_in_hse06_ev": 4.85}, {"from_charge": "−2", "to_charge": "−1", "above_valence_edge_in_hse06_ev": 0.43, "below_conduction_edge_in_hse06_ev": 4.89}, {"from_charge": "−2", "to_charge": "−3", "above_valence_edge_in_hse06_ev": 4.32, "below_conduction_edge_in_hse06_ev": 1.01}, {"from_charge": "−3", "to_charge": "−2", "above_valence_edge_in_hse06_ev": 1.19, "below_conduction_edge_in_hse06_ev": 4.13}], "u_by_charge_in_hse06_ev": {"0": 0.93, "−1": 0.16, "−2": -0.35}, "states_in_hse06": [{"charge": "+1", "unpaired_electrons": 0, "carriers": "on or beside the defect", "lowest_of_the_charges_tried_at_fermi_levels": "below 2.03 eV", "formation_energy_in_hse06_ev": 1.12, "formation_energy_in_r2scan_ev": 1.79, "correction_included_in_hse06_ev": 0.16, "bonds_of_the_added_N": "O at 1.43, O at 1.52, Al at 2.02, La at 3.05 Å", "new_bonds_between_anions": ["O59–N106 at 1.52 Å", "O103–N106 at 1.43 Å"], "unpaired_electrons_tried_in_either_method": [0, 2], "starts": {"HSE06": 2, "r²SCAN": 23}, "largest_force_ev_per_angstrom": 0.029, "relaxed_positions_of_atoms_that_moved_over_0.15_angstrom": {"Al7": [9.44, 8.93, 5.38], "Al11": [7.44, 11.26, 5.2], "La31": [7.22, 6.6, 6.38], "La39": [4.29, 4.99, 4.76], "O54": [6.13, 10.2, 5.71], "O58": [1.99, 9.14, 3.32], "O59": [8.11, 8.99, 6.7], "O74": [3.24, 4.11, 6.64], "O76": [9.34, 0.45, 2.29], "O81": [11.16, 9.1, 4.96], "O82": [8.73, 4.99, 5.97], "O98": [8.97, 10.5, 4.6], "O103": [9.4, 7.21, 7.6], "N106": [9.43, 8.62, 7.37]}}, {"charge": "0", "unpaired_electrons": 1, "carriers": "on or beside the defect", "lowest_of_the_charges_tried_at_fermi_levels": "above 2.03 eV and below 2.96 eV", "formation_energy_in_hse06_ev": 3.16, "formation_energy_in_r2scan_ev": 2.95, "bonds_of_the_added_N": "O at 1.38, Al at 2.06, La at 2.73 Å", "new_bonds_between_anions": ["O103–N106 at 1.38 Å"], "atoms_with_most_spin": [{"atom": "N106", "spin": 0.73}, {"atom": "O103", "spin": 0.16, "from_the_added_atom_angstrom": 1.4, "bonds": "N at 1.38, La at 2.41, La at 2.46, La at 2.64, La at 2.79 Å"}], "other_minima": [{"uncorrected_energy_over_this_in_hse06_ev": 1.11, "unpaired_electrons": 1}, {"uncorrected_energy_over_this_in_hse06_ev": 2.85, "unpaired_electrons": 1, "carriers": "some trapped elsewhere in the film"}], "unpaired_electrons_tried_in_either_method": [1, 3], "starts": {"HSE06": 3, "r²SCAN": 31}, "largest_force_ev_per_angstrom": 0.024, "relaxed_positions_of_atoms_that_moved_over_0.15_angstrom": {"Al7": [9.39, 9.05, 5.54], "La31": [7.2, 6.86, 6.46], "O47": [1.21, 8.16, 8.64], "O59": [7.71, 9.42, 6.28], "O76": [9.3, 0.47, 2.2], "O98": [9.07, 10.61, 4.59], "O103": [9.56, 7.18, 7.61], "N106": [9.78, 8.53, 7.49]}}, {"charge": "−1", "unpaired_electrons": 0, "carriers": "on or beside the defect", "formation_energy_in_hse06_ev": 6.12, "formation_energy_in_r2scan_ev": 5.2, "correction_included_in_hse06_ev": 0.05, "bonds_of_the_added_N": "O at 1.49, Al at 1.82, La at 2.38, La at 2.55, La at 3.16 Å", "new_bonds_between_anions": ["O81–N106 at 1.49 Å"], "other_minima": [{"uncorrected_energy_over_this_in_hse06_ev": 0.08, "unpaired_electrons": 0}], "unpaired_electrons_tried_in_either_method": [0, 2], "starts": {"HSE06": 2, "r²SCAN": 28}, "largest_force_ev_per_angstrom": 0.031, "relaxed_positions_of_atoms_that_moved_over_0.15_angstrom": {"Al7": [9.29, 9.14, 5.48], "Al18": [0.49, 8.39, 3.14], "La26": [1.4, 10.33, 8.46], "O47": [1.11, 8.14, 8.71], "O52": [2.61, 10.48, 6.43], "O58": [2.09, 9.07, 2.87], "O60": [3.25, 10.9, 1.02], "O66": [9.03, 7.57, 4.65], "O80": [11.2, 12.02, 7.47], "O81": [11.75, 9.29, 4.81], "O103": [9.34, 7.08, 7.84], "N106": [10.98, 9.49, 6.07]}}, {"charge": "−2", "unpaired_electrons": 1, "carriers": "on or beside the defect", "formation_energy_in_hse06_ev": 9.25, "formation_energy_in_r2scan_ev": 7.24, "correction_included_in_hse06_ev": 0.22, "bonds_of_the_added_N": "Al at 1.84, Al at 1.86, La at 2.48 Å", "atoms_with_most_spin": [{"atom": "N106", "spin": 0.84}], "other_minima": [{"uncorrected_energy_over_this_in_hse06_ev": 2.12, "unpaired_electrons": 1, "carriers": "some trapped elsewhere in the film"}], "unpaired_electrons_tried_in_either_method": [1], "starts": {"HSE06": 3, "r²SCAN": 29}, "largest_force_ev_per_angstrom": 0.022, "relaxed_positions_of_atoms_that_moved_over_0.15_angstrom": {"Al3": [9.17, 10.79, 2.7], "Al7": [9.0, 9.09, 4.84], "Al11": [7.45, 11.28, 5.35], "Al13": [9.48, 5.57, 4.89], "Al16": [8.34, 2.81, 6.24], "Al17": [7.9, 10.75, 11.1], "La22": [7.17, 7.26, 2.88], "La23": [0.53, 7.28, 6.62], "La31": [7.29, 6.91, 6.76], "La37": [10.18, 4.84, 8.08], "La38": [11.03, 0.38, 4.95], "O50": [6.95, 3.08, 5.21], "O51": [5.8, 11.25, 8.2], "O52": [2.66, 10.43, 6.5], "O54": [5.74, 10.58, 5.72], "O56": [8.14, 9.27, 3.19], "O59": [7.83, 9.46, 6.17], "O60": [3.35, 10.74, 1.17], "O61": [9.72, 2.33, 5.21], "O62": [5.05, 8.4, 7.22], "O64": [5.08, 8.72, 2.63], "O66": [8.77, 7.23, 4.85], "O67": [1.09, 0.25, 2.77], "O69": [10.6, 9.63, 2.12], "O76": [9.83, 0.65, 2.73], "O80": [11.15, 11.94, 7.32], "O81": [10.83, 9.04, 4.86], "O82": [8.58, 4.76, 6.23], "O83": [5.87, 6.85, 4.71], "O85": [9.58, 4.96, 10.24], "O86": [7.47, 0.83, 6.65], "O90": [7.11, 8.75, 8.64], "O95": [7.78, -0.43, 12.83], "O98": [9.09, 10.96, 4.59], "O101": [9.27, 4.93, 3.28], "O104": [6.24, 10.16, -0.2], "N106": [7.93, 12.09, 9.85]}}, {"charge": "−3", "unpaired_electrons": 0, "lowest_of_the_charges_tried_at_fermi_levels": "above 2.96 eV", "formation_energy_in_hse06_ev": 12.02, "formation_energy_in_r2scan_ev": 9.27, "correction_included_in_hse06_ev": 0.64, "bonds_of_the_added_N": "Al at 1.80, Al at 1.82, La at 2.30, La at 2.86 Å", "unpaired_electrons_tried_in_either_method": [0], "starts": {"HSE06": 1, "r²SCAN": 13}, "largest_force_ev_per_angstrom": 0.025, "relaxed_positions_of_atoms_that_moved_over_0.15_angstrom": {"Al1": [4.06, 6.91, 7.37], "Al3": [9.15, 10.8, 2.69], "Al7": [8.98, 9.07, 4.84], "Al11": [7.46, 11.28, 5.35], "Al13": [9.46, 5.55, 4.92], "Al16": [8.32, 2.73, 6.28], "Al17": [7.84, 10.82, 11.08], "La22": [7.16, 7.23, 2.88], "La23": [0.48, 7.28, 6.63], "La26": [1.53, 10.48, 8.53], "La30": [5.79, 10.91, 2.18], "La31": [7.27, 6.89, 6.77], "La36": [4.42, 0.22, 10.27], "La37": [10.17, 4.83, 8.11], "La38": [11.03, 0.38, 4.94], "O46": [6.71, 6.23, 9.81], "O47": [0.95, 8.31, 8.62], "O50": [7.0, 3.06, 5.18], "O52": [2.7, 10.43, 6.51], "O56": [8.12, 9.26, 3.19], "O59": [7.83, 9.45, 6.18], "O60": [3.35, 10.69, 1.2], "O61": [9.73, 2.32, 5.23], "O62": [5.03, 8.4, 7.18], "O64": [5.07, 8.67, 2.64], "O66": [8.75, 7.21, 4.86], "O67": [1.09, 0.26, 2.78], "O68": [9.07, 2.62, 7.93], "O69": [10.58, 9.64, 2.12], "O76": [9.83, 0.64, 2.73], "O80": [11.21, 11.94, 7.32], "O81": [10.8, 9.02, 4.85], "O82": [8.55, 4.75, 6.27], "O83": [5.87, 6.8, 4.69], "O85": [9.69, 5.12, 10.25], "O86": [7.5, 0.81, 6.67], "O90": [7.06, 8.76, 8.64], "O92": [6.23, 2.51, 8.48], "O93": [2.92, 7.01, 6.05], "O95": [7.75, -0.41, 12.84], "O98": [9.09, 10.95, 4.58], "O99": [4.98, 1.27, 0.91], "O101": [9.26, 4.93, 3.3], "O104": [6.21, 10.08, -0.13], "N106": [7.54, 12.21, 9.96]}}]}